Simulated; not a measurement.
{"formula": "Tl2TaCl6", "space_group": "C2/m", "property": "refractive index and optical absorption", "method": {"name": "r²SCAN+rVV10 by independent particles, moved to HSE06's gap, without excitons, local fields, phonons or spin–orbit coupling", "program": "dft", "known_error": "We have no test on magnets, and in our tests on 54 other crystals with direct gaps over 1.2 eV, it missed the refractive index measured below the gap by 3% on average."}, "notes": ["Spin–orbit coupling, which is left out, may change the gap and this spectrum.", "The onsets share the error of HSE06's gap. In our one test on a magnet of a 4d or 5d metal HSE06's gap was about 2 eV wider than the measured one, and in 44 magnetic insulators of 3d metals it missed by 0.7 eV on average.", "The remaining notes are on the crystal's structure and ground state.", "Without a U, the gap in r²SCAN+rVV10 of a compound with moments on an open d shell can be several times too narrow.", "The magnetic orders were compared without spin–orbit coupling, which is strong on Ta, and can change which is lowest.", "r²SCAN+rVV10 can choose the wrong magnetic order, or give one to a crystal that really has none."], "caution": "Some of these results are doubtful; see the notes after them.", "structure": {"cell": {"a": 11.719, "b": 7.066, "c": 5.688, "beta": 90.88}, "sites": [["Tl", "4i", 0.3432, 0, 0.7658], ["Ta", "2a", 0, 0, 0], ["Cl", "4i", 0.1607, 0, 0.2552], ["Cl", "8j", 0.0883, 0.2492, 0.7708]], "relaxed_in": "r²SCAN+rVV10", "starting_structure": "a calculated one from the Alexandria database"}, "values": {"refractive_index_at_long_wavelengths": 2.11, "electronic_permittivity": 4.45, "refractive_index_at_589_nm": 2.08, "refractive_index_at_589_nm_by_polarisation": {"at 11° from c": 1.93, "at 25° from a": 2.12, "at 23° from b": 2.18}, "birefringence_at_long_wavelengths": 0.084, "birefringence_at_589_nm": 0.256, "abbe_number": null, "onset_of_direct_absorption_at_1_per_μm_eV": 1.47, "onset_above_band_gap_eV": 0.17, "onset_of_direct_absorption_at_10_per_μm_eV": 2.58, "direct_absorption_at_589_nm_per_μm": 1.0, "efficiency_of_an_ideal_solar_cell_0.5_μm_thick_by_direct_absorption_percent": 14.8}, "ground_state": {"method": "r²SCAN+rVV10", "program": "dft", "energy_above_hull_meV_per_atom": 18, "magnetic_order": "antiferromagnetic"}, "notes_on_the_results": {"notes": ["Every transition is moved up by 0.93 eV, which makes the least direct gap 1.47 eV, as in HSE06. The band gap in HSE06 is 1.30 eV, and without phonons nothing is absorbed between the two.", "The transition across r²SCAN+rVV10's least direct gap is weak: its Kane energy 2|p|²/m is 0.02 eV, as a mean over polarisations. No transition at that point up to 3.0 eV higher has a mean Kane energy of 1 eV.", "Some polarisation reaches 1 per μm at 1.47 eV, and each has done so by 1.85 eV. But they don't all reach it at once until 2.62 eV.", "Up to 8 eV, the mean ε₂, smoothed by 0.1 eV, has 5 peaks, of which the lowest in energy and the most prominent are 1.2 at 1.6 eV, 0.99 at 2.6 eV, 4.1 at 5.1 eV and 6.8 at 7.6 eV.", "Light of 589 nm lies above the direct gap, so the index there is the real part of a complex one, which we haven't tested and which can change fast with the wavelength. The mean index rises by 0.4294 from 656 to 486 nm, for an Abbe number of 2.5, which doesn't count, since the crystal absorbs at or near those wavelengths.", "Sunlight (AM1.5G) offers 35.9 mA/cm² above the band gap of 1.30 eV, of which a film 500 nm thick on a mirror, with no reflection at its front, absorbs 16.4 by direct transitions. With only the radiative loss of a perfect absorber with that gap, a film's efficiency would be 14.8%. That is as uncertain as the absorption near the edge.", "The shift exceeds the gap that it corrects, so the strength of the absorption near the edge is uncertain. Where that absorption is strong, the index is uncertain too, even at long wavelengths. In a magnet one shift for all transitions is crude, and those within an ion's own shell, which colour many such crystals, are missing. Its magnetic order, with its orbitals, has less symmetry than the given structure, and so adds to any difference between polarisations. Domains, or warmth, would average that part out. With Tl, spin–orbit coupling could lower the edge by anything from almost nothing to about 1.2 eV, and no value from this spectrum is corrected for that. If p, d or f levels of Tl form a band edge, spin–orbit coupling mixes them, which can brighten a weak or forbidden transition, though not one that parity forbids, and can shrink the spread between polarisations.", "The remaining notes are on the crystal's structure and ground state.", "The crystal's strongest bonds, judged by their lengths, formed layers before its relaxation, and now form a three-dimensional network."]}, "run_times": {"this_property": ["HSE06 single point with band energies (18 atoms, 18 k-points, bands at 10 k-points, spin-polarised): 92 s on 16 vCPUs (Intel Xeon).", "r²SCAN+rVV10 single point with independent-particle optics (18 atoms, 120 k-points, 60-point k-mesh for the optics, 176 bands, k·p interpolation between the k-points, spin-polarised): 2.2 min on 16 vCPUs (Intel Xeon).", "r²SCAN+rVV10 single point with independent-particle optics (18 atoms, 120 k-points, 1 k-point for the optics, 38 empty bands, spin-polarised): 2.5 min on 16 vCPUs (Intel Xeon).", "Together these used 99 vCPU-minutes."]}}